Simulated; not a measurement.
{"formula": "SrRuO3", "space_group": "P6_3mc", "property": "Bader charges", "method": {"name": "r²SCAN, with Bader's analysis of the density", "program": "our DFT code", "known_error": "In our tests on over 100 crystals, our DFT code's and VASP's mean charges of an element differed by 0.01 e in the median, and by about 0.3 e at most, in perchlorates, where our DFT code's match a calculation with all the electrons."}, "notes": ["A Bader charge is not an oxidation state: in a salt it's usually smaller, and in an alloy it also counts how the atoms share the space.", "Our own script averages the atoms' charges, and gives any maximum of the density on a bond between two like atoms of a non-metal or metalloid to those atoms.", "The remaining notes are on the crystal's structure and ground state.", "r²SCAN can choose the wrong magnetic order, or give one to a crystal that really has none."], "caution": "The crystal's structure or ground state is in some doubt; see the notes after the results.", "values": {"mean_charges_e": {"Sr": 1.67, "Ru": 1.65, "O": -1.11}, "mean_basin_volumes_Å3": {"Sr": 17.6, "Ru": 10.6, "O": 13.4}}, "structure": {"cell": {"a": 5.564, "c": 5.112}, "sites": [["Sr", "2b", "1/3", "2/3", 0], ["Ru", "2a", 0, 0, 0.1319], ["O", "6c", 0.1584, 0.8416, 0.3783]], "relaxed_in": "r²SCAN", "starting_structure": "a calculated one from the Alexandria database"}, "ground_state": {"method": "r²SCAN", "program": "our DFT code", "energy_above_hull_meV_per_atom": 95, "magnetic_order": "antiferromagnetic"}, "notes_on_the_results": {"notes": ["The remaining notes are on the crystal's structure and ground state.", "The crystal lies 95 meV per atom above another structure of this formula, one from the Materials Project in space group Pnma.", "In its magnetic order, a distortion shifts atoms by up to 0.07 Å, which is averaged out in the structure that is given.", "Without a U, the gap in r²SCAN of a compound with moments on an open d shell can be several times too narrow.", "The ground state leaves out spin–orbit coupling, which is strong on Ru, and can change or remove the moments, and with them the order and any gap."]}, "run_times": {"this_property": ["Our DFT code, r²SCAN single point with Bader charges (20 atoms, 500 k-points, spin-polarised): 64 s on 16 vCPUs (AMD EPYC)."]}}